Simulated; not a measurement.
{"formula": "Hf0.95Sn0.05O2", "space_group": "P2_1/c", "property": "random alloy", "of": {"alloy": "Hf1-xSnxO2", "x": 0.05}, "method": {"name": "r²SCAN on a special quasirandom cell of 120 atoms, at 0 K and without the entropy of mixing; the gap is HSE06's without spin–orbit coupling, self-consistent on one k-point, plus what a dense mesh adds in the end members, and with degenerate band edges averaged", "program": "The DFT code, and icet 4.0 for the arrangement", "known_error": "In our tests on crystals other than halides to which it gave 4 to 6 eV, HSE06 missed 14 measured band gaps by 0.4 eV on average, nearly always too narrow, and 28 edges of absorption by as much, either way."}, "notes": ["In our tests two codes' mixing energies differed by up to 1.3 meV per atom, which here would be 0.08 eV in the interaction parameter.", "The cell holds only 2 Sn atoms, so it is a rough stand-in for a random alloy.", "The distances are means over each shared site's 7 nearest atoms.", "The formation energy is relative to hcp Hf, grey Sn and O₂ molecules.", "Coordinates of k are in the reciprocal axes of the conventional cell."], "caution": "Some of these results are doubtful; see the notes after them.", "values": {"band_gap_eV": 5.41, "band_gap_with_spin_orbit_eV": 5.41, "gap_type": null, "bowing_at_this_x_eV": null, "end_members_gaps_in_this_structure_eV": {"HfO2": 5.69}, "mixing_energy_meV_per_atom": 7.9, "interaction_parameter_eV_per_shared_site": 0.496, "formation_energy_eV_per_atom": -3.697, "density_g_per_cm3": 9.95, "volume_Å3_per_atom": 11.54, "volume_above_vegards_law_percent": -0.2, "mean_nearest_neighbour_distances_Å": {"Hf–O": 2.15, "Sn–O": 2.15}}, "structure": {"cell": {"a": 5.115, "b": 5.175, "c": 5.302, "beta": 99.29}, "sites": [[{"Hf": 0.95, "Sn": 0.05}, "4e", 0.2243, 0.041, 0.2919], ["O", "4e", 0.0521, 0.7427, 0.5233], ["O", "4e", 0.43, 0.1681, 0.654]], "relaxed_in": "r²SCAN", "starting_structure": "one between the relaxed HfO2 and SnO2, both begun in the structure of HfO2, which is a measured one from the Crystallography Open Database"}, "ground_state": {"method": "r²SCAN", "program": "dft", "energy_above_hull_meV_per_atom": 8}, "notes_on_the_results": {"notes": ["The conduction bottom has only 46% of its weight at zone-boundary point k = (0.5, 0, 0), unlike an end member's, so the gap counts as neither direct nor indirect. It may be narrower in a larger cell.", "The bowing has no value, since the end members' structures differ too much. Taken as they stand, the gaps would give 6.64 eV.", "That figure is of the gap from Γ to zone-boundary point k = (0.5, 0, 0), which is 5.69 eV in HfO2 and 6.39 in SnO2.", "In the form that it relaxes to, SnO2 has a gap of 3.13 eV.", "SnO2 relaxes far from this structure, into space group Pbcn, and the mixing energy and Vegard's law are taken from that form.", "The structure is the supercell's average, in HfO2's symmetry, and the atoms lie up to 0.07 Å from its sites. A learned potential took the relaxation's first steps, and DFT finished it."]}, "run_times": {"this_property": ["r²SCAN single point, 4 runs (12 atoms): from 9 s (48 k-points) to 20 s (280 k-points) on 4 vCPUs, summing to 54 s.", "r²SCAN relaxation (12 atoms, 72 k-points, 6 steps): 15 s on 4 vCPUs (Intel Xeon).", "r²SCAN single point with band energies (12 atoms, 72 k-points, bands at 147 k-points): 8 s on 16 vCPUs (Intel Xeon).", "r²SCAN single point with band energies, 3 runs (12 atoms, 72 k-points): from 9 s (bands at 10 k-points) to 12 s (bands at 11 k-points) on 4 vCPUs (Intel Xeon), summing to 32 s.", "r²SCAN+SOC single point with band energies (12 atoms, 48 k-points, bands at 15 k-points): 9 s on 16 vCPUs (Intel Xeon).", "The learned potential PET-MAD, first guess at the structure, which DFT may not use (12 atoms): 17 s on 4 vCPUs (AMD EPYC).", "r²SCAN single point, 3 runs (12 atoms): from 9 s (80 k-points) to 13 s (72 k-points, spin-polarised) on 4 vCPUs (AMD EPYC), summing to 33 s.", "r²SCAN relaxation, 4 runs (12 atoms): from 8 s (48 k-points, 2 steps) to 19 s (72 k-points, 10 steps) on 4 vCPUs (AMD EPYC), summing to 53 s.", "r²SCAN relaxation, 2 runs: 10 s (12 atoms, 256 k-points, 2 steps) and 1.9 min (120 atoms, 2×2×2 k-mesh, 6 steps) on 16 vCPUs (AMD EPYC).", "r²SCAN single point with band energies, 2 runs: 8 s (12 atoms, 72 k-points, bands at 134 k-points) and 42 s (120 atoms, 1 k-point, bands at 4 k-points) on 16 vCPUs (AMD EPYC).", "r²SCAN single point with band energies, 3 runs (12 atoms): from 6 s (10 k-points, bands at 6 k-points) to 7 s (72 k-points, bands at 14 k-points) on 4 vCPUs (AMD EPYC), summing to 19 s.", "The learned potential PET-MAD, relaxations of the shaken end members, with the choice of their supercell (120 atoms): 57 s on 4 vCPUs (AMD EPYC).", "HSE06 single point with band energies, 4 runs (12 atoms, bands at 6 k-points): from 14 s (40 k-points) to 18 s (10 k-points) on 16 vCPUs (AMD EPYC), summing to 67 s.", "icet and the learned potential PET-MAD, search for a special quasirandom structure, and its relaxation to start DFT from (120 atoms): 1.7 min on 4 vCPUs (AMD EPYC).", "r²SCAN+SOC single point with band energies, 2 runs (12 atoms, 10 k-points, bands at 6 k-points): 12 to 16 s each on 4 vCPUs (AMD EPYC).", "HSE06 single point with unfolded bands (120 atoms, 1 k-point, bands at 4 k-points): 44 min on 16 vCPUs (AMD EPYC).", "Together these used 13 vCPU-hours.", "Of these, the runs added for a random alloy's supercell (methods run: r²SCAN, a learned potential, HSE06, r²SCAN+SOC) used 13 vCPU-hours.", "A calculation may also rest on runs that weren't added for it.", "Its runs, timed or not, include those on its pure end members."]}}